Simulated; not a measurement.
{"material": "amorphous SiO₂/largely crystalline HfO₂ with an oxide layer of 75% Ta and 25% Ce", "family": "dipole layers between amorphous silica and largely crystalline hafnia", "design": {"dopant": "Ce", "codopant": "Ta", "share": 75}, "added_cations_1e14_per_cm2": {"Ce": 1.81, "Ta": 5.44}, "method": "Learned potentials made this structure. NEP89 quenched the two films, and PET-MAD relaxed them, and then, with every mass set to 25 u, melted the middle of the stack at 5000 K, held it at 3200 K for 4.5 ps, cooled it to 1400 K in 9 ps and then to 100 K, and relaxed it. r²SCAN at 500 eV (PAW, Γ point, dipole correction) then relaxed it for up to 12 steps, towards 0.12 eV/Å. Atoms tagged 0 stayed where the potentials put them, and those tagged 2 moved as one body. The undoped stacks' and crystalline oxides' values were calculated beforehand in the DFT code, with the same PAW files. A threshold shift is the vacuum step of a blank, which is the same stack with a layer of HfO₂, less this stack's.", "check_against_measurements": "This method missed its check: for six elements, differences between mean shifts were 0.32 V off, where 0.25 was allowed and predicting no change gives 0.44. That supports a large change's direction, and not its size. The other quantities are unchecked. No measured shift was compared for Ce.", "limits": "There is no silicon channel, gate metal or fixed charge, and the layer was put at the interface by hand. The potentials have no explicit long-range electrostatics. PET-MAD's energies favour large dipoles more than r²SCAN's do, so it probably exaggerates differences between layers. The slab's free faces can set its gap. The melt's height is fixed by an assumed volume for each oxide, which the added thickness mostly repeats.", "note": "This is one small glass. Its step scatters from glass to glass by 0.6 to 1.2 V, depending on the layer, so only the mean of many is a prediction. A state's shares are as the DFT code divides it among the atoms, and another division would give other shares.", "zero_of_the_shifts": "The blank only adds HfO₂ to HfO₂, which should shift nothing, yet its vacuum step lies 0.26 ± 0.05 V from that of the stack with no layer, for an unknown cause. So the zero of these shifts is unsure by about that much, and those from the blank were mostly more negative than the measured ones.", "threshold_shift_of_all_cells_V": {"mean": -0.377, "standard_error": 0.063, "cells": 125, "mean_from_the_stack_with_no_layer": -0.113}, "r2SCAN": {"vacuum_step_hafnia_less_silica_eV": -1.45, "slab_gap_eV": 1.475, "highest_filled_state_shares": {"Si": 0.01, "O": 0.94, "Hf": 0.01, "Ta": 0.02, "Ce": 0.02}, "lowest_empty_state_shares": {"Si": 0.0, "O": 0.04, "Hf": 0.0, "Ta": 0.0, "Ce": 0.96}, "threshold_shift_V": -0.572, "largest_force_left_eV_per_angstrom": 0.08, "dopants": {"Ce": {"effective_coordination_number": 5.64, "oxygen_bond_angstrom": 2.271, "share_of_its_oxygens_on_Si": 0.07, "share_of_its_oxygens_on_Hf": 0.86}, "Ta": {"effective_coordination_number": 5.71, "oxygen_bond_angstrom": 1.973, "share_of_its_oxygens_on_Si": 0.17, "share_of_its_oxygens_on_Hf": 0.73}}, "Si_O_Si_bridges": 44, "oxygens_on_one_Si": 8, "O_O_bonds": 0}, "structure_from_the_learned_potentials": {"cell_angstrom": [10.5, 10.5, 30.0], "elements": "Si O O Si O O Si O O O O O O O O O O O Si Si O Si O O O O Si Si O O Si O O Si Si O Si O Si Si O O O O Si Si O O O O O O O Si Si O O O Si Si Si O O Si O O O Si O O O Si O Hf Hf O Hf O O O Hf O O Hf O O O O O O Hf Hf Hf O O O O Hf O Hf Hf O O Hf Hf O O Hf O Hf Hf O Hf O Hf O Hf O O O O O Hf O O Hf O O O Hf O O O O O O O O O O O Hf O Hf O O O Ta O O O O Ta O O Ta Ta O O Ta O O Ce O Ta O O O O Ce O", "tags": "110110010111001001101111011001000100010100000111100100100011011010001010111222122112212221121211222211121221122221121111221122121121211221221112111111111111111111111111111", "positions_angstrom": [[5.151, 9.443, 11.311], [3.123, 6.42, 10.139], [6.627, 9.704, 5.624], [1.022, 0.842, 11.512], [9.054, 6.196, 11.941], [6.718, 4.893, 7.817], [4.509, 2.993, 8.53], [5.891, 2.915, 9.366], [7.6, 8.615, 7.915], [0.085, 0.317, 15.436], [6.487, 6.137, 12.437], [6.512, 9.546, 10.419], [5.556, 5.339, 5.48], [1.045, 4.351, 6.141], [4.066, 9.922, 10.173], [8.348, 3.036, 8.481], [1.243, 9.675, 5.754], [7.454, 4.668, 10.434], [2.627, 5.458, 11.388], [0.204, 8.68, 6.531], [4.76, 7.92, 11.709], [0.511, 9.835, 14.238], [1.012, 10.134, 10.41], [1.279, 6.084, 12.072], [4.457, 6.346, 7.6], [0.415, 0.193, 12.859], [4.965, 6.673, 12.709], [7.862, 9.688, 6.7], [9.864, 2.401, 6.444], [2.125, 3.972, 10.93], [4.021, 10.445, 8.64], [7.293, 3.114, 6.032], [2.915, 6.08, 5.507], [0.799, 3.484, 10.084], [3.371, 5.82, 8.663], [4.822, 3.277, 6.951], [7.117, 3.914, 9.061], [2.354, 6.018, 15.315], [1.555, 5.878, 6.396], [7.59, 6.058, 11.245], [3.652, 4.265, 9.08], [3.831, 10.454, 5.52], [1.917, 5.953, 7.978], [3.85, 1.557, 8.73], [6.113, 4.17, 6.479], [3.037, 1.996, 13.379], [7.475, 7.203, 10.111], [10.361, 4.819, 10.194], [6.731, 0.735, 15.396], [1.891, 1.73, 6.373], [5.171, 9.845, 7.658], [9.002, 9.456, 9.976], [8.015, 0.734, 7.189], [0.844, 2.901, 6.877], [10.457, 6.168, 11.125], [9.223, 9.119, 6.022], [2.683, 10.059, 7.805], [0.941, 3.118, 8.491], [0.042, 9.026, 9.72], [7.617, 8.722, 9.568], [2.395, 0.167, 6.318], [3.878, 5.492, 12.403], [1.8, 8.886, 14.552], [8.362, 2.306, 7.01], [5.259, 10.182, 12.766], [4.749, 7.971, 5.601], [0.517, 7.113, 6.139], [4.431, 6.442, 5.986], [0.175, 7.518, 10.279], [0.293, 8.938, 8.138], [0.262, 2.137, 10.844], [5.069, 9.499, 6.059], [7.564, 9.134, 18.895], [6.008, 2.05, 20.241], [7.097, 9.884, 17.011], [3.719, 9.096, 22.7], [4.837, 7.347, 22.989], [6.202, 0.344, 24.462], [7.515, 4.042, 20.405], [3.718, 5.601, 22.701], [4.834, 0.346, 22.987], [7.8, 6.428, 17.78], [2.274, 3.872, 20.404], [7.5, 9.09, 24.09], [3.719, 2.098, 22.699], [10.28, 7.356, 20.783], [8.97, 5.593, 22.701], [6.246, 2.09, 22.503], [8.644, 0.34, 24.512], [4.938, 5.648, 18.974], [8.993, 7.592, 19.03], [2.252, 9.094, 24.094], [1.019, 5.579, 20.293], [3.395, 3.848, 24.513], [3.264, 3.822, 17.104], [8.333, 3.582, 17.72], [8.644, 3.839, 24.511], [4.834, 3.849, 22.987], [8.649, 7.342, 24.518], [7.497, 2.09, 24.088], [3.232, 7.929, 15.534], [0.418, 4.069, 16.242], [1.777, 0.603, 17.322], [2.249, 2.097, 24.089], [9.366, 5.143, 16.991], [0.953, 3.847, 24.463], [8.971, 9.09, 22.7], [1.044, 9.171, 20.427], [2.317, 7.506, 20.195], [10.088, 7.342, 22.992], [10.084, 3.842, 22.988], [1.0, 9.085, 22.51], [7.5, 5.591, 24.09], [0.052, 0.393, 20.976], [6.17, 8.965, 20.362], [3.401, 7.349, 24.52], [1.51, 1.838, 20.373], [10.061, 5.609, 18.882], [2.459, 5.576, 18.728], [5.668, 3.178, 18.448], [6.248, 9.088, 22.506], [6.207, 7.342, 24.463], [10.252, 0.343, 17.385], [10.311, 3.83, 20.861], [6.203, 3.845, 24.461], [2.249, 5.597, 24.093], [4.475, 6.835, 16.895], [0.996, 2.09, 22.505], [4.936, 3.859, 20.826], [8.984, 2.964, 19.536], [6.247, 5.592, 22.505], [2.651, 8.322, 17.522], [0.997, 5.591, 22.507], [10.377, 9.202, 18.794], [9.793, 8.681, 14.071], [3.395, 0.348, 24.512], [8.969, 2.089, 22.697], [0.18, 1.953, 18.846], [0.958, 7.341, 24.468], [0.954, 0.346, 24.462], [5.274, 0.27, 20.868], [6.369, 5.6, 20.449], [5.002, 7.339, 20.864], [10.085, 0.341, 22.988], [4.727, 1.772, 16.231], [4.654, 2.21, 13.423], [3.471, 2.109, 19.279], [8.998, 7.764, 15.479], [2.289, 3.3, 14.036], [10.257, 7.021, 16.644], [8.277, 1.114, 17.28], [2.42, 0.023, 20.019], [6.511, 2.334, 16.9], [7.072, 8.175, 15.7], [8.418, 5.904, 15.24], [3.716, 4.011, 19.035], [3.658, 7.281, 18.788], [4.771, 7.049, 14.274], [7.846, 1.478, 20.066], [2.148, 4.262, 15.671], [4.534, 9.582, 15.749], [2.992, 0.761, 14.439], [3.634, 0.25, 17.817], [9.007, 9.23, 16.756], [4.972, 0.597, 14.51], [2.469, 1.458, 11.955], [6.404, 3.879, 15.845], [4.836, 8.819, 18.826], [5.93, 0.685, 18.182], [6.214, 6.055, 16.025], [7.569, 7.228, 20.46]]}, "structure_after_r2SCAN": {"cell_angstrom": [10.5, 10.5, 30.0], "elements": "Si O O Si O O Si O O O O O O O O O O O Si Si O Si O O O O Si Si O O Si O O Si Si O Si O Si Si O O O O Si Si O O O O O O O Si Si O O O Si Si Si O O Si O O O Si O O O Si O Hf Hf O Hf O O O Hf O O Hf O O O O O O Hf Hf Hf O O O O Hf O Hf Hf O O Hf Hf O O Hf O Hf Hf O Hf O Hf O Hf O O O O O Hf O O Hf O O O Hf O O O O O O O O O O O Hf O Hf O O O Ta O O O O Ta O O Ta Ta O O Ta O O Ce O Ta O O O O Ce O", "tags": "110110010111001001101111011001000100010100000111100100100011011010001010111222122112212221121211222211121221122221121111221122121121211221221112111111111111111111111111111", "positions_angstrom": [[5.161, 9.389, 11.21], [3.105, 6.441, 10.122], [6.627, 9.704, 5.624], [0.993, 0.916, 11.344], [9.105, 6.215, 11.945], [6.718, 4.893, 7.817], [4.509, 2.993, 8.53], [5.885, 2.931, 9.377], [7.6, 8.615, 7.915], [0.082, 0.328, 15.132], [6.547, 6.107, 12.408], [6.506, 9.554, 10.324], [5.556, 5.339, 5.48], [1.045, 4.351, 6.141], [4.032, 9.876, 10.144], [8.348, 3.036, 8.481], [1.243, 9.675, 5.754], [7.509, 4.665, 10.419], [2.641, 5.452, 11.355], [0.204, 8.68, 6.531], [4.827, 7.848, 11.566], [0.517, 9.801, 13.984], [1.019, 10.264, 10.208], [1.323, 6.088, 12.085], [4.457, 6.346, 7.6], [0.393, 0.168, 12.628], [5.013, 6.626, 12.587], [7.862, 9.688, 6.7], [9.864, 2.401, 6.444], [2.104, 3.99, 10.892], [4.021, 10.445, 8.64], [7.293, 3.114, 6.032], [2.915, 6.08, 5.507], [0.766, 3.552, 10.05], [3.371, 5.82, 8.663], [4.822, 3.277, 6.951], [7.117, 3.914, 9.061], [2.272, 6.079, 15.075], [1.555, 5.878, 6.396], [7.657, 6.049, 11.224], [3.652, 4.265, 9.08], [3.831, 10.454, 5.52], [1.917, 5.953, 7.978], [3.85, 1.557, 8.73], [6.113, 4.17, 6.479], [3.056, 2.04, 13.128], [7.531, 7.208, 10.111], [10.397, 4.934, 10.133], [6.76, 0.725, 15.111], [1.891, 1.73, 6.373], [5.171, 9.845, 7.658], [9.008, 9.476, 9.973], [8.015, 0.734, 7.189], [0.844, 2.901, 6.877], [10.511, 6.235, 11.13], [9.223, 9.119, 6.022], [2.683, 10.059, 7.805], [0.941, 3.118, 8.491], [0.05, 9.077, 9.701], [7.643, 8.721, 9.551], [2.395, 0.167, 6.318], [3.956, 5.416, 12.288], [1.841, 8.916, 14.308], [8.362, 2.306, 7.01], [5.274, 10.129, 12.639], [4.749, 7.971, 5.601], [0.517, 7.113, 6.139], [4.431, 6.442, 5.986], [0.251, 7.623, 10.364], [0.293, 8.938, 8.138], [0.178, 2.234, 10.818], [5.069, 9.499, 6.059], [7.621, 9.018, 18.486], [6.038, 1.984, 19.894], [7.042, 9.818, 16.674], [3.726, 9.03, 22.302], [4.843, 7.282, 22.59], [6.208, 0.279, 24.063], [7.518, 3.918, 20.091], [3.724, 5.535, 22.302], [4.841, 0.281, 22.588], [7.622, 6.16, 17.636], [2.286, 3.814, 20.06], [7.507, 9.024, 23.691], [3.726, 2.033, 22.3], [10.287, 7.296, 20.376], [8.976, 5.528, 22.302], [6.252, 2.025, 22.104], [8.651, 0.275, 24.113], [4.969, 5.576, 18.611], [9.039, 7.483, 18.666], [2.258, 9.029, 23.695], [1.036, 5.501, 19.927], [3.402, 3.782, 24.114], [3.317, 3.846, 16.742], [8.306, 3.469, 17.416], [8.651, 3.773, 24.112], [4.841, 3.783, 22.588], [8.656, 7.276, 24.119], [7.503, 2.024, 23.689], [3.237, 7.938, 15.317], [0.402, 4.048, 15.959], [1.776, 0.483, 17.022], [2.255, 2.031, 23.69], [9.308, 5.025, 16.688], [0.959, 3.781, 24.064], [8.978, 9.024, 22.302], [1.045, 9.123, 20.03], [2.32, 7.444, 19.894], [10.095, 7.276, 22.594], [10.091, 3.776, 22.589], [1.006, 9.02, 22.111], [7.506, 5.525, 23.691], [0.04, 0.337, 20.568], [6.228, 8.917, 19.963], [3.407, 7.283, 24.121], [1.518, 1.792, 20.004], [10.05, 5.447, 18.564], [2.493, 5.54, 18.411], [5.691, 3.135, 18.114], [6.254, 9.022, 22.107], [6.214, 7.276, 24.064], [10.247, 0.295, 17.068], [10.344, 3.72, 20.497], [6.209, 3.779, 24.062], [2.255, 5.531, 23.694], [4.412, 6.776, 16.644], [1.002, 2.025, 22.106], [4.938, 3.808, 20.442], [8.995, 2.85, 19.226], [6.253, 5.526, 22.106], [2.675, 8.324, 17.297], [1.004, 5.525, 22.108], [10.353, 9.139, 18.406], [9.859, 8.589, 13.804], [3.402, 0.282, 24.113], [8.975, 2.024, 22.298], [0.196, 1.921, 18.465], [0.964, 7.276, 24.069], [0.96, 0.281, 24.064], [5.276, 0.2, 20.475], [6.452, 5.533, 20.018], [4.99, 7.293, 20.423], [10.092, 0.275, 22.589], [4.761, 1.773, 15.958], [4.672, 2.219, 13.128], [3.44, 2.063, 18.895], [8.927, 7.73, 15.177], [2.322, 3.366, 13.749], [9.962, 7.049, 16.627], [8.269, 1.072, 17.002], [2.436, -0.032, 19.7], [6.611, 2.28, 16.611], [7.036, 8.057, 15.444], [8.418, 5.835, 15.014], [3.732, 3.96, 18.7], [3.72, 7.236, 18.551], [4.769, 7.026, 14.128], [7.858, 1.358, 19.734], [2.13, 4.303, 15.384], [4.571, 9.583, 15.521], [2.989, 0.822, 14.21], [3.656, 0.217, 17.522], [8.958, 9.298, 16.276], [4.962, 0.653, 14.288], [2.462, 1.483, 11.732], [6.489, 3.808, 15.501], [4.944, 8.764, 18.409], [5.961, 0.646, 17.874], [6.16, 5.918, 15.877], [7.584, 7.191, 20.146]]}, "run_times": ["melt and quench of 2 cells with the learned potential PET-MAD, 64 runs (171 atoms): 2,213 to 5,624 s each on 4 vCPUs (AMD EPYC, Intel Xeon).", "r²SCAN relaxation, 128 runs (171 atoms): 453 to 12,162 s each on 16 vCPUs (AMD EPYC, Intel Xeon).", "HSE06 single point, 4 runs (171 atoms): 829 to 1,451 s each on 16 vCPUs (Intel Xeon)."]}